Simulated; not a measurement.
{"formula": "C13H13ClN4O", "space_group": "P-1", "property": "refractive index and optical absorption", "method": {"name": "r²SCAN+rVV10 by independent particles, moved to HSE06's gap, without excitons, local fields, phonons or spin–orbit coupling", "program": "dft", "known_error": "In our tests on three crystals of molecules or rare-gas atoms the refractive index was 6 to 9% too high, partly because their relaxed cells are denser than the measured ones."}, "notes": ["Local fields, which are strong in a molecule or a molecular ion, would lower the index most along its bonds, and can halve the birefringence, though they hardly changed a carbonate's.", "The onsets rest on HSE06's gap, which is too narrow in such crystals, and leave out excitons, which lower a real edge and so take back much of that error, or reverse it. In our two tests, that gap lay 0.3 and 0.4 eV above the measured edge of absorption.", "Coordinates of k are in the reciprocal axes of the conventional cell.", "The remaining notes are on the crystal's structure and ground state.", "In a crystal of molecules, the gap in r²SCAN+rVV10 was typically 35 to 45% narrower than by G₀W₀ in our tests."], "values": {"refractive_index_at_long_wavelengths": 1.83, "electronic_permittivity": 3.35, "refractive_index_at_589_nm": 1.9, "refractive_index_at_589_nm_by_polarisation": {"at 11° from c": 1.65, "at 51° from a": 1.88, "at 37° from b": 2.13}, "birefringence_at_long_wavelengths": 0.391, "birefringence_at_589_nm": 0.472, "abbe_number": 16, "onset_of_direct_absorption_at_1_per_μm_eV": 3.59, "onset_above_band_gap_eV": 0.01, "onset_of_direct_absorption_at_10_per_μm_eV": 3.8, "direct_absorption_at_589_nm_per_μm": 0, "efficiency_of_an_ideal_solar_cell_0.5_μm_thick_by_direct_absorption_percent": 0.9}, "structure": {"cell": {"a": 8.044, "b": 8.755, "c": 9.086, "alpha": 82.39, "beta": 82.4, "gamma": 73.92}, "sites": [["C", "2i", 0.0035, 0.0148, 0.1867], ["C", "2i", 0.0525, 0.2234, 0.6645], ["C", "2i", 0.0667, 0.371, 0.6945], ["C", "2i", 0.0877, 0.2413, 0.0961], ["C", "2i", 0.1426, 0.1555, 0.5369], ["C", "2i", 0.1766, 0.9, 0.8247], ["C", "2i", 0.175, 0.4474, 0.5996], ["C", "2i", 0.2003, 0.7351, 0.8606], ["C", "2i", 0.2421, 0.7722, 0.2161], ["C", "2i", 0.2527, 0.2318, 0.4431], ["C", "2i", 0.2694, 0.3776, 0.4749], ["C", "2i", 0.3101, 0.9814, 0.8319], ["C", "2i", 0.3412, 0.7816, 0.3441], ["H", "2i", -0.0034, 0.4243, 0.7933], ["H", "2i", 0.1294, 0.0414, 0.5134], ["H", "2i", 0.1855, 0.4254, -0.0001], ["H", "2i", 0.1857, 0.5617, 0.6244], ["H", "2i", 0.2478, 0.6482, 0.2043], ["H", "2i", 0.2791, 0.7433, 0.4518], ["H", "2i", 0.2628, 0.1123, 0.8255], ["H", "2i", 0.2987, 0.8235, 0.1126], ["H", "2i", 0.3245, 0.1779, 0.345], ["H", "2i", 0.3401, 0.2443, 0.0535], ["H", "2i", 0.3513, 0.903, 0.345], ["H", "2i", 0.3562, 0.4365, 0.4027], ["H", "2i", 0.473, 0.7038, 0.3299], ["O", "2i", 0.4625, 0.9184, 0.8516], ["N", "2i", 0.0556, 0.8568, 0.2355], ["N", "2i", 0.0776, 0.6618, 0.9017], ["N", "2i", 0.1306, 0.0864, 0.1447], ["N", "2i", 0.2156, 0.31, 0.0453], ["Cl", "2i", 0.4082, 0.6062, 0.8531]], "relaxed_in": "r²SCAN+rVV10", "starting_structure": "a measured one from the Crystallography Open Database"}, "ground_state": {"method": "r²SCAN+rVV10", "program": "dft", "energy_above_hull_meV_per_atom": 241, "magnetic_order": "none"}, "notes_on_the_results": {"notes": ["Every transition is moved up by 0.79 eV, which makes the least direct gap 3.59 eV, as in HSE06. That is also its band gap, to within 0.02 eV.", "The transition across r²SCAN+rVV10's least direct gap, at the zone-boundary point k = (0, 0.5, 0.5), is weak: its Kane energy 2|p|²/m is 0.23 eV, as a mean over polarisations. The first transition at that point whose mean Kane energy is 1 eV or more lies 0.54 eV higher.", "Some polarisation reaches 1 per μm at 3.59 eV, and at 4.55 eV all of them do, a spread of 0.96 eV. The first polarisation lies at 30° from b and the last at 26° from c, 75° apart.", "Up to 11 eV, the mean ε₂, smoothed by 0.1 eV, has 5 peaks, of which the lowest in energy and the most prominent are 5.3 at 4.6 eV, 2.5 at 5.2 eV, 2.1 at 5.7 eV and 3.1 at 6.2 eV."]}, "run_times": {"this_property": ["HSE06 single point with band energies (64 atoms, 18 k-points, bands at 6 k-points): 35 s on 32 vCPUs (Intel Xeon).", "r²SCAN+rVV10 single point with independent-particle optics (64 atoms, 36 k-points, 248 bands, k·p interpolation between the k-points): 97 s on 16 vCPUs (Intel Xeon).", "r²SCAN+rVV10 single point with independent-particle optics (64 atoms, 36 k-points, 1 k-point for the optics, 89 empty bands): 48 s on 16 vCPUs (Intel Xeon).", "Together these used 57 vCPU-minutes."]}}